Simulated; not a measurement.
{"formula": "C14H17N5", "space_group": "P-1", "property": "refractive index and optical absorption", "method": {"name": "r²SCAN+rVV10 by independent particles, moved to HSE06's gap, without excitons, local fields, phonons or spin–orbit coupling", "program": "dft", "known_error": "In our tests on three crystals of molecules or rare-gas atoms the refractive index was 6 to 9% too high, partly because their relaxed cells are denser than the measured ones."}, "notes": ["Local fields, which are strong in a molecule or a molecular ion, would lower the index most along its bonds, and can halve the birefringence.", "The onsets rest on HSE06's gap, which is too narrow in such crystals, and leave out excitons, which lower a real edge and so take back much of that error, or reverse it. In our two tests, that gap lay 0.3 and 0.4 eV above the measured edge of absorption.", "Coordinates of k are in the reciprocal axes of the conventional cell.", "The remaining notes are on the crystal's structure and ground state.", "In a crystal of molecules, the gap in r²SCAN+rVV10 was typically 35 to 45% narrower than by G₀W₀ in our tests."], "values": {"refractive_index_at_long_wavelengths": 1.83, "electronic_permittivity": 3.35, "refractive_index_at_589_nm": 1.9, "refractive_index_at_589_nm_by_polarisation": {"at 51° from c": 1.55, "at 43° from a": 1.95, "at 37° from b": 2.15}, "birefringence_at_long_wavelengths": 0.503, "birefringence_at_589_nm": 0.607, "abbe_number": 15, "onset_of_direct_absorption_at_1_per_μm_eV": 3.65, "onset_above_band_gap_eV": 0.0, "onset_of_direct_absorption_at_10_per_μm_eV": 3.92, "direct_absorption_at_589_nm_per_μm": 0, "efficiency_of_an_ideal_solar_cell_0.5_μm_thick_by_direct_absorption_percent": 0.7}, "structure": {"cell": {"a": 5.291, "b": 9.036, "c": 13.344, "alpha": 97.91, "beta": 102.33, "gamma": 95.69}, "sites": [["C", "2i", 0.0092, 0.2694, 0.2114], ["C", "2i", 0.0528, 0.2188, 0.0287], ["C", "2i", 0.1319, 0.7381, 0.9021], ["C", "2i", 0.1685, 0.5742, 0.6568], ["C", "2i", 0.2269, 0.5881, 0.9199], ["C", "2i", 0.3149, 0.8079, 0.2964], ["C", "2i", 0.3112, 0.0655, 0.7974], ["C", "2i", 0.3338, 0.8138, 0.6923], ["C", "2i", 0.3713, 0.1897, 0.4254], ["C", "2i", 0.3933, 0.2184, 0.8196], ["C", "2i", 0.3973, 0.9646, 0.3229], ["C", "2i", 0.4103, 0.9714, 0.7262], ["C", "2i", 0.4192, 0.7186, 0.2277], ["C", "2i", 0.4394, 0.734, 0.6184], ["H", "2i", 0.047, 0.7955, 0.0534], ["H", "2i", 0.0565, 0.8562, 0.5047], ["H", "2i", 0.0466, 0.4717, 0.6588], ["H", "2i", 0.099, 0.1676, 0.2229], ["H", "2i", 0.0618, 0.498, 0.902], ["H", "2i", 0.1299, 0.1141, 0.0439], ["H", "2i", 0.1672, 0.3638, 0.2338], ["H", "2i", 0.1813, 0.1354, 0.5924], ["H", "2i", 0.1635, 0.0192, 0.8335], ["H", "2i", 0.1718, 0.7611, 0.3348], ["H", "2i", 0.2192, 0.3073, 0.0427], ["H", "2i", 0.3013, 0.8259, 0.9202], ["H", "2i", 0.3084, 0.2891, 0.8722], ["H", "2i", 0.3287, 0.5933, 1.0008], ["H", "2i", 0.3332, 0.3835, 0.5199], ["H", "2i", 0.3584, 0.5977, 0.2113], ["H", "2i", 0.3598, 0.5567, 0.8705], ["N", "2i", 0.0949, 0.2085, 0.5484], ["N", "2i", 0.1582, 0.7084, 0.716], ["N", "2i", 0.2729, 0.2708, 0.4967], ["N", "2i", 0.2917, 0.0438, 0.3952], ["N", "2i", 0.3359, 0.5847, 0.5973]], "relaxed_in": "r²SCAN+rVV10", "starting_structure": "a measured one from the Crystallography Open Database"}, "ground_state": {"method": "r²SCAN+rVV10", "program": "dft", "energy_above_hull_meV_per_atom": 163, "magnetic_order": "none"}, "notes_on_the_results": {"notes": ["Every transition is moved up by 0.71 eV, which makes the least direct gap 3.65 eV, as in HSE06. That is also its band gap.", "The transition across r²SCAN+rVV10's least direct gap, at the zone-boundary point k = (0.5, −0.5, 0), is weak: its Kane energy 2|p|²/m is 0.55 eV, as a mean over polarisations. The first transition at that point whose mean Kane energy is 1 eV or more lies 0.77 eV higher.", "Some polarisation reaches 1 per μm at 3.65 eV, and at 3.96 eV all of them do, a spread of 0.32 eV. The first polarisation lies at 31° from b and the last at 50° from c, 88° apart.", "Up to 11 eV, the mean ε₂, smoothed by 0.1 eV, has 5 peaks, of which the lowest in energy and the most prominent are 3.5 at 4.0 eV, 5.0 at 4.6 eV, 3.8 at 5.2 eV and 1.7 at 7.5 eV."]}, "run_times": {"this_property": ["HSE06 single point with band energies (72 atoms, 20 k-points, bands at 7 k-points): 48 s on 32 vCPUs (Intel Xeon).", "r²SCAN+rVV10 single point with independent-particle optics (72 atoms, 30 k-points, 257 bands, k·p interpolation between the k-points): 28 s on 16 vCPUs (AMD EPYC).", "r²SCAN+rVV10 single point with independent-particle optics (72 atoms, 30 k-points, 1 k-point for the optics, 97 empty bands): 22 s on 16 vCPUs (AMD EPYC).", "Together these used 39 vCPU-minutes."]}}